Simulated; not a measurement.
{"formula": "Rb3TcF8", "space_group": "P6_3mc", "property": "relaxed structure and formation energy", "method": {"name": "r²SCAN", "program": "dft", "known_error": "On oxides and halides in our tests, it missed measured formation enthalpies by 0.07 eV per atom and volumes by 1% on average. Its competing phases and elements may have used any of our builds. Put on one zero, their energies agreed within 0.13 meV per atom in nine of ten, but about one magnetic run in fifty ended in another state."}, "notes": ["A learned potential took the relaxation's first steps, and DFT finished it. No distortion of lower symmetry was looked for, except any that an order of spins or orbitals brings, so the crystal may be unstable against one.", "The hull is built from a list of measured and predicted phases of these elements, in the same method. Most of those were relaxed by a learned potential and then loosely by DFT, which in a few left the potential's cell as it was.", "In our tests the cohesive energies of 22 transition metals missed by 0.4 eV per atom on average, and a compound carries its elements' errors in proportion.", "The density takes Tc's mass number as 98.", "A label such as F1 counts that element's sites, in the structure's order.", "The formation energy is relative to bcc Rb, hcp Tc and F₂ molecules.", "Our list of phases has no other structure of this formula, so none was compared.", "Technetium has no stable isotope, so this crystal is radioactive.", "r²SCAN can choose the wrong magnetic order, or give one to a crystal that really has none."], "caution": "Some of these results are doubtful; see the notes after them.", "values": {"formation_energy_eV_per_atom": -2.747, "energy_above_hull_meV_per_atom": 1, "cohesive_energy_eV_per_atom": 4.04, "band_gap_eV": 2.28, "gap_is_direct": true, "least_direct_gap_eV": 2.28, "density_g_per_cm3": 4.07, "volume_Å3_per_atom": 17.23, "magnetic_order": "antiferromagnetic", "kind_of_order_is_decided_in_this_method": false, "net_moment_μB_per_formula_unit": 0.0, "dimensions_of_bonding": 3, "is_polar": true, "nearest_neighbours_Å": {"Tc–F": 1.92, "Rb–F": 2.78}, "neighbours": {"Rb": "10 F (8 at 2.78 to 2.99 and 2 at 3.39 Å)", "Tc": "7 F (3 at 1.92 and 4 at 1.95 Å)", "F1": "6 Rb (3 at 2.82 and 3 at 2.84 Å)", "F2": "1 Tc at 1.95 Å and 3 Rb at 2.78 Å", "F3": "1 Tc at 1.92 Å and 3 Rb (1 at 2.92 and 2 at 2.99 Å)", "F4": "1 Tc at 1.95 Å and 4 Rb (2 at 2.92 and 2 at 3.39 Å)"}, "shortest_distances_of_other_pairs_Å": {"Rb–Rb": 3.85, "Rb–Tc": 4.0}, "lowest_mixture_of_other_formulas": [{"formula": "Rb2TcF7", "space_group": "Pmmn", "share_of_atoms": 0.833, "formation_energy_eV_per_atom": -2.723, "structure_is_by_analogy": true}, {"formula": "RbF", "space_group": "Fm-3m", "share_of_atoms": 0.167, "formation_energy_eV_per_atom": -2.87, "structure_is_from": "the Materials Project"}], "energy_above_that_mixture_meV_per_atom": 1}, "structure": {"cell": {"a": 8.254, "c": 7.011}, "sites": [["Rb", "6c", 0.1555, 0.8445, 0], ["Tc", "2b", "1/3", "2/3", 0.4399], ["F", "2a", 0, 0, 0.2528], ["F", "2b", "1/3", "2/3", 0.1618], ["F", "6c", 0.228, 0.772, 0.6106], ["F", "6c", 0.4634, 0.5366, 0.3581]], "relaxed_in": "r²SCAN", "before_relaxation": {"source": "a guess, made by putting other elements into another crystal's structure, and relaxing or resizing it with learned potentials", "space_group": "P6_3mc", "cell": {"a": 8.206, "c": 7.051}, "sites": [["Rb", "6c", 0.1557, 0.8443, 0], ["Tc", "2b", "1/3", "2/3", 0.4407], ["F", "2a", 0, 0, 0.254], ["F", "2b", "1/3", "2/3", 0.1626], ["F", "6c", 0.2284, 0.7716, 0.613], ["F", "6c", 0.4632, 0.5368, 0.361]]}}, "notes_on_the_results": {"notes": ["The lowest orders that were compared lie within 1 meV per magnetic atom of each other, so in this method the crystal would order only below about 10 K, if at all, unless other pairs of spins couple more strongly.", "The relaxed crystal is itself among the listed phases, one built by analogy with a form of Rb₃ReF₈.", "The magnetic order is undecided, since the lowest states are too close to rank with confidence.", "The band gap is direct, at L.", "Without a U, the gap in r²SCAN of a compound with moments on an open d shell can be several times too narrow."]}, "run_times": {"relaxation_and_ground_state": ["The learned potential PET-MAD, first guess at the structure, which DFT may not use (24 atoms): 10 s on 4 vCPUs (AMD EPYC).", "r²SCAN single point, 6 runs (24 atoms): from 16 s (3×3×3 k-mesh, light settings) to 63 s (36 k-points, spin-polarised) on 4 vCPUs (Intel Xeon), summing to 3.5 min.", "r²SCAN single point, 5 runs (spin-polarised): from 27 s to 42 s (both of those: 48 atoms, 24 k-points, light settings) on 16 vCPUs (Intel Xeon), summing to 2.9 min.", "r²SCAN relaxation (24 atoms, 36 k-points, spin-polarised, 5 steps): 31 s on 16 vCPUs (Intel Xeon).", "r²SCAN single point with band energies, 2 runs (24 atoms, 150 k-points, spin-polarised): 45 s (bands at 32 k-points) and 73 s (bands at 50 k-points) on 16 vCPUs (Intel Xeon).", "Together these used 1.7 vCPU-hours."]}}